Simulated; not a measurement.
{"title": "an adsorbed Al atom taking F from the terrace, and leaving as AlF, on Al(111) with 1 F on the cell's terrace", "sort": "a metal adatom's uptake of a ligand, and its desorption", "process": "chemical etching, by neutral molecules or atoms in a vacuum, with no ions, light or solvent", "equation": "*Al + *F → AlF(g)", "notation": "A star marks an atom or group that is bound to the metal, and (g) one molecule in the gas. The adatom is written with every ligand that touches it, whether or not that also touches the terrace.", "surface": "Al(111), with one Al adatom as *Al, and 1 further F on the terrace in each cell (0.9 per nm²). A learned potential relaxed 228 arrangements, and DFT 3 of the lowest that have just those ligands on the adatom, a further F near it and a whole terrace. The lowest that kept those ligands and the terrace in DFT is used, and another form may be lower.", "series": [{"series": "A metal's adatom takes a ligand from the terrace and desorbs (the element that it takes: F; the atoms of that element that it already has: 0; its other ligands, which are O atoms: 0; the atoms of that element on the cell's terrace: 1)", "what_changes": "the metal and its face", "here": "Al on Al(111)"}, {"series": "A metal's adatom takes a ligand from the terrace and desorbs (the metal and its face: Al on Al(111); the atoms of that element that it already has: 0; its other ligands, which are O atoms: 0; the atoms of that element on the cell's terrace: 1)", "what_changes": "the element that it takes", "here": "F"}, {"series": "A metal's adatom takes a ligand from the terrace and desorbs (the metal and its face: Al on Al(111); the element that it takes: F; its other ligands, which are O atoms: 0; the atoms of that element on the cell's terrace: 1)", "what_changes": "the atoms of that element that it already has", "here": 0}], "method": {"slab": "The slab was cut from the bulk crystal, with 4 atomic layers. The lowest 2 are held at the bulk's places. For this record DFT relaxed all but the 32 held atoms of the slab's 66 (Al₆₅F), in a periodic cell of 11.28 by 11.28 Å at 120° (1.10 nm²) that is 22.5 Å high.", "dft": "Plane-wave PAW DFT, with a cutoff of 570 eV (around which the plane waves fade out), a 3×3 mesh of k-points centred on Γ, Gaussian smearing of 0.2 eV and a dipole correction. Each gas is one molecule in a box, at the same cutoff. Structures were converged on r²SCAN+rVV10's own forces, to 0.03 eV/Å unless a doubt says otherwise, by our optimiser, in which a learned potential only chooses the next point. Each energy is then a single point with a search for lower electronic states, magnetic ones included. The values in rev-vdW-DF2 and RPBE are such single points on r²SCAN+rVV10's structures, and not those methods' own minima or saddles. RPBE has no dispersion term, so can put a state that dispersion binds, as it does a large adsorbed molecule, far too high.", "search": "Paths were searched with the potential PET-MAD (PET-MAD-S 1.6, learned from r²SCAN without spin), with D3(BJ) added. From 2 choices of reacting atoms it relaxed 96 poses with the bonds half made, tried to climb from 4 of them to saddles, and drove the bonds from 10 other starts, and found 10 paths, repeats included. The choices were of these sorts: with F pulled along the terrace; with F pulled off the terrace. 3 of the lowest paths were then tried in DFT. The record gives the lowest, preferring those without side reactions. Each saddle has a negative curvature in DFT, and was followed down on both sides. A lower path, or another reaction altogether, may exist. Beside those counts, a second search from 24 new starts, with another learned potential, offered DFT one further path. The path that is given came from it. The path leaves out a move of over 1 Å on the terrace. So a learned potential tried 191 hops, turns and uptakes, in search of a whole route, with any minima that the terrace's symmetry or an exchange of like atoms relates taken as one. DFT sized 1 route, by a few steps of relaxation at new minima, and across the proposed modes of new saddles.", "zero_point_terms": "They are harmonic, from the vibrations of 6 atoms at and around the reacting bonds, with all the others held.", "warnings": "The optimiser's points go through the program's interface for dynamics, which can warn of a trajectory's energy whenever the search jumps to an unrelated structure. A real change of electronic state at a given structure shows against its single point, and is then listed as a doubt."}, "known_errors": ["This sort of step hasn't been checked against measurements. In a related check of 14 measured bonds of H, O, Cl and I atoms to metals, r²SCAN+rVV10 overbound by a mean 12% (28% in the four with a halogen), where RPBE erred by 5%.", "In 25 such steps whose site and path were searched again, from other seeds and harder, the barrier moved by a mean 0.09 eV (16%). It fell by 0.1 to 0.2 eV in four, and rose by 0.1 to 0.5 eV in six. ", "Energies are electronic ones, extrapolated to no smearing, with no zero-point, thermal or entropy terms and no spin–orbit coupling. They hold for this slab and coverage, and the slab's size wasn't varied for this case.", "The adatom stands for one that a step edge, an ion or earlier etching has supplied, and the cost of making it isn't included. Real metals often etch through a thicker reacted layer, or as dimers and trimers, which weren't calculated."], "reacting_bonds": {"mechanism_searched": "The adatom binds one more F, which may also stay bound to the terrace. The path ends at the adsorbed AlF, if that has a minimum, and the desorption is then given only as an energy.", "bonds_to_form": ["Al65–F66"]}, "outcome": "One saddle was found on the path. The step's largest rise is from the path's end to the products apart. The barrier counts from before a move of 1.7 Å to the path's start, whose own saddle wasn't located. At the path's end the new ligand is on 1 terrace atom.", "values": [{"quantity": "barrier", "definition": "The energy of the saddle less that of the surface before the step. The path itself starts 0.03 eV above the latter, and no saddle between those two was converged.", "eV": {"r²SCAN+rVV10": 0.05, "rev-vdW-DF2": 0.01, "RPBE": 0.03}, "agreement": "The slab's 2 methods with dispersion span 0.04 eV.", "zero_point_term_to_add_eV": {"r²SCAN+rVV10": -0.01}}, {"quantity": "reverse barrier", "definition": "The energy of the saddle less that of the path's end.", "eV": {"r²SCAN+rVV10": 0.26, "rev-vdW-DF2": 0.19, "RPBE": 0.15}, "agreement": "The slab's 2 methods with dispersion span 0.07 eV, or 27% of r²SCAN+rVV10's value.", "zero_point_term_to_add_eV": {"r²SCAN+rVV10": -0.01}}, {"quantity": "largest rise", "definition": "Each method's own largest rise from one state to a later one, between the reactants and the products, among the states that it calculated. In r²SCAN+rVV10 it's from the path's end to the products apart.", "eV": {"r²SCAN+rVV10": 1.21, "rev-vdW-DF2": 0.95, "RPBE": 0.55}, "agreement": "The slab's 2 methods with dispersion span 0.26 eV, or 21% of r²SCAN+rVV10's value.", "zero_point_term_to_add_eV": {"r²SCAN+rVV10": -0.03}}, {"quantity": "reaction energy", "definition": "The energy of the products apart less that of the surface before the step. It's negative where the step releases energy. The surface after was relaxed from this path's end, and may not be in its lowest form.", "eV": {"r²SCAN+rVV10": 1.0, "rev-vdW-DF2": 0.77, "RPBE": 0.43}, "agreement": "The slab's 2 methods with dispersion agree on the sign, and span 0.23 eV, or 23% of r²SCAN+rVV10's value. RPBE, without dispersion, has the same sign as r²SCAN+rVV10.", "zero_point_term_to_add_eV": {"r²SCAN+rVV10": -0.03}}, {"quantity": "reaction energy before anything leaves", "definition": "The energy of the path's end less that of the surface before the step. The path's end may not be the adsorbed product's lowest form.", "eV": {"r²SCAN+rVV10": -0.21, "rev-vdW-DF2": -0.18, "RPBE": -0.12}, "agreement": "The slab's 2 methods with dispersion agree on the sign, and span 0.03 eV, or 14% of r²SCAN+rVV10's value. RPBE, without dispersion, has the same sign as r²SCAN+rVV10.", "zero_point_term_to_add_eV": {"r²SCAN+rVV10": 0.0}}, {"quantity": "desorption energy of what leaves", "definition": "The energy of the products apart less that of the path's end. It includes the surface's relaxation afterwards, and no barrier to it was searched for. The path's end may not be the adsorbed product's lowest form.", "eV": {"r²SCAN+rVV10": 1.21, "rev-vdW-DF2": 0.95, "RPBE": 0.55}, "agreement": "The slab's 2 methods with dispersion agree on the sign, and span 0.26 eV, or 21% of r²SCAN+rVV10's value. RPBE, without dispersion, has the same sign as r²SCAN+rVV10.", "zero_point_term_to_add_eV": {"r²SCAN+rVV10": -0.03}}, {"quantity": "reaction energy to the lowest adsorbed product found", "definition": "The energy of the lowest adsorbed product of a separate search, to which no path was calculated, less that of the surface before the step. In it the adatom is on 3 terrace atoms, and has F at 1.65 Å (clear of the terrace).", "eV": {"r²SCAN+rVV10": -0.57, "rev-vdW-DF2": -0.44, "RPBE": -0.6}, "agreement": "The slab's 2 methods with dispersion agree on the sign, and span 0.13 eV, or 23% of r²SCAN+rVV10's value. RPBE, without dispersion, has the same sign as r²SCAN+rVV10."}, {"quantity": "desorption energy from the lowest adsorbed product found", "definition": "The energy of the products apart less that of this adsorbed product. No barrier to it was searched for.", "eV": {"r²SCAN+rVV10": 1.57, "rev-vdW-DF2": 1.2, "RPBE": 1.03}, "agreement": "The slab's 2 methods with dispersion agree on the sign, and span 0.37 eV, or 24% of r²SCAN+rVV10's value. RPBE, without dispersion, has the same sign as r²SCAN+rVV10."}], "rate_constants": {"about": "log₁₀ of rates in s⁻¹ over one saddle at one site, by harmonic transition-state theory. Each takes its method's energies, and r²SCAN+rVV10's quantum vibrations of the atoms that the zero-point terms cover, with those under 50 cm⁻¹ raised to that. The spread is that of the methods with dispersion. It isn't the whole error, since tunnelling, other paths, anharmonic motion and the other atoms' entropy are left out. None is given where a barrier is too low for the theory, or from a molecule that the method binds by under 3kT. They haven't been checked against measurements, and aren't rates of growth or etching.", "tables": [{"of": "From the surface before the step over the saddle. The products lie above this saddle, so the whole step can be far slower.", "rates": [{"celsius": 25, "log10_per_second": {"r²SCAN+rVV10": 11.6, "rev-vdW-DF2": null, "RPBE": null}}, {"celsius": 250, "log10_per_second": {"r²SCAN+rVV10": 11.9, "rev-vdW-DF2": null, "RPBE": null}}, {"celsius": 600, "log10_per_second": {"r²SCAN+rVV10": 12.1, "rev-vdW-DF2": null, "RPBE": null}}]}, {"of": "Backwards from the path's end over the saddle.", "rates": [{"celsius": 25, "log10_per_second": {"r²SCAN+rVV10": 8.7, "rev-vdW-DF2": 9.9, "RPBE": 10.6}, "spread_in_decades": 1.2}, {"celsius": 250, "log10_per_second": {"r²SCAN+rVV10": 10.6, "rev-vdW-DF2": 11.3, "RPBE": 11.7}, "spread_in_decades": 0.7}, {"celsius": 600, "log10_per_second": {"r²SCAN+rVV10": 11.6, "rev-vdW-DF2": 12.0, "RPBE": 12.3}, "spread_in_decades": 0.4}]}]}, "states": {"about": "All of these are r²SCAN+rVV10's, unless a key names another method. An atom's number is its place in the cell, and a bonded neighbour is any atom within about 1.3 times the sum of the covalent radii, which at a saddle can be a mere contact. Energies count from the surface before the step, with any arriving gas far away. An imaginary wavenumber is from DFT's curvature along a direction that the optimiser's model gave, so its size is a lower limit. Bader's charges are left out where their basins were doubtful, and on a slab with covalent bonds between like atoms, where their signs can mislead. Löwdin's are on another scale, and are too positive by the electrons that their orbitals miss, as their mean shows. Where a molecule has no bound empty level, its LUMO is a state of its box. The dipole is the whole cell's, and is positive where its positive end is on top.", "in_order": [{"state": "the surface before the step", "is": "a minimum", "energy_eV": 0.0, "lengths_Å": {"Al65–F66": 4.33}, "bonded_neighbours_Å": {"Al65": "Al52 2.64, Al49 2.65, Al64 2.65", "F66": "Al50 1.69"}, "loewdin_charges_e": {"Al65": 0.15, "F66": -0.54, "mean of all atoms": 0.05}, "work_function_eV": 4.53, "dipole_e_Å": -0.26}, {"state": "the path's start", "is": "a minimum", "energy_eV": 0.03, "lengths_Å": {"Al65–F66": 3.29}, "other_bonds_since_the_reactants": "Al61–Al65 formed, and Al52–Al65 parted"}, {"state": "the saddle", "is": "a saddle", "energy_eV": 0.05, "lengths_Å": {"Al65–F66": 2.7}, "imaginary_wavenumber_per_cm": 93, "bonded_neighbours_Å": {"Al65": "Al61 2.63, Al49 2.63, Al64 2.85", "F66": "Al50 1.71"}, "loewdin_charges_e": {"Al65": 0.24, "F66": -0.52, "mean of all atoms": 0.05}, "work_function_eV": 4.43, "dipole_e_Å": -0.2, "other_bonds_since_the_reactants": "Al61–Al65 formed, and Al52–Al65 parted"}, {"state": "the path's end", "is": "a minimum", "energy_eV": -0.21, "lengths_Å": {"Al65–F66": 1.85}, "bonded_neighbours_Å": {"Al65": "F66 1.85, Al61 2.68, Al49 2.68, Al50 2.86", "F66": "Al65 1.85, Al50 1.88"}, "loewdin_charges_e": {"Al65": 0.44, "F66": -0.48, "mean of all atoms": 0.05}, "work_function_eV": 4.19, "dipole_e_Å": -0.04, "other_bonds_since_the_reactants": "Al50–Al65 and Al61–Al65 formed, and Al52–Al65 and Al64–Al65 parted"}, {"state": "the surface after the step", "is": "a minimum", "loewdin_charges_e": {"mean of all atoms": 0.05}, "work_function_eV": 4.14, "dipole_e_Å": 0.0}, {"state": "the leaving gas", "is": "a molecule of AlF", "lengths_Å": {"Al65–F66": 1.66}, "bonded_neighbours_Å": {"Al65": "F66 1.66", "F66": "Al65 1.66"}, "bader_charges_e": {"Al65": 0.92, "F66": -0.92}, "loewdin_charges_e": {"Al65": 0.62, "F66": -0.54, "mean of all atoms": 0.04}, "homo_lumo_gap_eV": {"r²SCAN+rVV10": 4.46}}]}, "structures": {"about": "Positions in Å of the reacting groups and the atoms that hold them, with the vacuum along +z. The minima and saddles are r²SCAN+rVV10's. The slab is periodic in its plane, so two bonded atoms may be printed a cell apart.", "the path's start": "Al49 0.08 6.54 12.86; Al50 -1.41 8.94 13.34; Al61 -2.90 6.55 12.86; Al64 -1.41 4.01 12.88; Al65 -1.41 5.76 14.91; F66 -1.41 9.05 15.03", "the saddle": "Al49 0.12 6.53 12.83; Al50 -1.41 8.91 13.31; Al61 -2.94 6.53 12.83; Al64 -1.41 4.08 12.94; Al65 -1.41 6.11 14.94; F66 -1.41 8.81 15.02", "the path's end": "Al49 0.09 6.49 12.88; Al50 -1.41 9.01 13.10; Al61 -2.91 6.49 12.88; Al64 -1.41 4.07 12.89; Al65 -1.41 6.93 15.06; F66 -1.41 8.77 14.96"}, "run_times": ["search for an adatom's site with the learned potential PET-MAD and D3(BJ), 2 runs (66 atoms): 288 to 624 s each on 16 vCPUs (AMD EPYC).", "r²SCAN+rVV10 relaxation, with the learned potential PET-MAD choosing the steps, 8 runs (64 to 66 atoms): 36 to 143 s each on 16 vCPUs (AMD EPYC).", "r²SCAN+rVV10 single point, with a search for lower electronic states, 11 runs (64 to 66 atoms): 109 to 217 s each on 16 vCPUs (AMD EPYC, Intel Xeon).", "r²SCAN+rVV10 relaxations of a molecule in the DFT code, from several shapes and spins (2 atoms): 18 s on 8 vCPUs (AMD EPYC).", "search for the step's paths with the learned potential PET-MAD and D3(BJ) (66 atoms): 622 s on 16 vCPUs (AMD EPYC).", "starts for a second search with the learned potential PET-MAD and D3(BJ) (66 atoms): 455 s on 8 vCPUs (AMD EPYC).", "searches for saddles and their ends with a learned potential, and not DFT, 6 runs (66 atoms): 24 to 60 s each on one shared H100.", "single points on a second search's paths with the learned potential PET-MAD and D3(BJ) (66 atoms): 29 s on 4 vCPUs (AMD EPYC).", "r²SCAN+rVV10 search for saddles and their ends in the DFT code, with the learned potential PET-MAD choosing the steps (66 atoms): 740 s on 16 vCPUs (AMD EPYC).", "r²SCAN+rVV10 relaxation of a molecule in the DFT code, with the learned potential PET-MAD choosing the steps, 2 runs (2 atoms): 21 to 24 s each on 8 vCPUs (Intel Xeon).", "r²SCAN+rVV10 single point of a molecule in the DFT code, with a search for lower electronic states, 2 runs (2 atoms): 40 to 43 s each on 8 vCPUs (Intel Xeon).", "rev-vdW-DF2 single point of a molecule in the DFT code, with a search for lower electronic states (2 atoms): 17 s on 8 vCPUs (AMD EPYC).", "RPBE single point of a molecule in the DFT code, with a search for lower electronic states (2 atoms): 11 s on 8 vCPUs (Intel Xeon).", "rev-vdW-DF2 single point, with a search for lower electronic states, 2 runs (66 atoms): 76 to 97 s each on 16 vCPUs (AMD EPYC, Intel Xeon).", "RPBE single point, with a search for lower electronic states, 2 runs (66 atoms): 61 to 133 s each on 16 vCPUs (AMD EPYC, Intel Xeon).", "rev-vdW-DF2 single points on 3 structures in the DFT code, with a search for lower electronic states (66 atoms): 287 s on 16 vCPUs (AMD EPYC).", "RPBE single points on 3 structures in the DFT code, with a search for lower electronic states (66 atoms): 278 s on 16 vCPUs (AMD EPYC).", "r²SCAN+rVV10 force constants by finite differences in the DFT code, 4 runs (64 to 66 atoms): 265 to 464 s each on 16 vCPUs (AMD EPYC, Intel Xeon).", "r²SCAN+rVV10 force constants by finite differences in the DFT code (2 atoms): 38 s on 8 vCPUs (AMD EPYC).", "relaxations with a learned potential, and not DFT (66 atoms): 1 s on one shared H100.", "r²SCAN+rVV10 rough relaxation of a proposed saddle across its mode in the DFT code, with the learned potential PET-MAD choosing the steps (66 atoms): 41 s on 16 vCPUs (AMD EPYC).", "r²SCAN+rVV10 rough relaxation of a proposed minimum in the DFT code, with the learned potential PET-MAD choosing the steps, 2 runs (66 atoms): 48 to 99 s each on 16 vCPUs (Intel Xeon 6975P-C, Intel Xeon Platinum 8488C)."]}